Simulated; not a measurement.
{"formula": "MgCdTe2", "space_group": "P-4m2", "property": "surface energy and band edges", "of": {"face": "(1 1 2)", "termination": "MgCdTe2, with MgCdTe2 at 2.29 Å beneath it as cut"}, "method": {"name": "r²SCAN+rVV10 on a slab, with HSE06 for the band edges that are marked so", "program": "dft", "known_error": "In our tests on ten faces, ionisation energies were on average 0.4 eV off in HSE06 and 0.8 in r²SCAN, and up to 1.1 and 1.7 too low (MgO), and seven faces' affinities 0.3 and 0.4 eV off on average, and up to 0.9 and 1.2; the surface energy is untested."}, "notes": ["The cut breaks 3.4 Cd–Te (2.83 Å) and 3.4 Mg–Te (2.78 Å) bonds per nm², for the two new faces together.", "The slab is bare and stoichiometric. A learned potential (PET-OMat) chose its cut and starting positions, from which r²SCAN+rVV10 relaxed it, with its middle held. A reconstruction may have been missed.", "The remaining notes are on the crystal's structure and ground state.", "The gap in r²SCAN+rVV10 is typically 20 to 30% too narrow, by our tests.", "With spin–orbit coupling a gap in r²SCAN+rVV10 is usually too narrow, so it needn't be nearer the real one than the gap without."], "structure": {"cell": {"a": 4.589, "c": 6.454}, "sites": [["Mg", "1a", 0, 0, 0], ["Cd", "1c", 0.5, 0.5, 0.5], ["Te", "2g", 0, 0.5, 0.2445]], "relaxed_in": "r²SCAN+rVV10", "starting_structure": "a calculated one from the Materials Project", "slab": {"atoms": 40, "thickness_A": 22.9, "surface_cell": {"a": 6.49, "b": 9.15, "gamma": 90.0}}}, "values": {"surface_energy_J_per_m2": 0.42, "ionisation_energy_eV": 5.82, "electron_affinity_eV": 3.81, "ionisation_energy_hse06_eV": 6.05, "electron_affinity_hse06_eV": 3.69, "gap_at_face_eV": 2.01, "tensile_surface_stress_averaged_over_directions_N_per_m": 0.3, "outer_atoms_move_out_from_slab_middle_A": {"Te": 0.22, "Mg": -0.55, "Cd": -0.59}}, "ground_state": {"method": "r²SCAN+rVV10", "program": "dft", "energy_above_hull_meV_per_atom": 3, "magnetic_order": "none"}, "notes_on_the_results": {"notes": ["The values leave out spin–orbit coupling, which takes the crystal's gap from 2.01 to 1.76 eV, and can move both band edges."]}, "run_times": {"this_property": ["The learned potential PET-OMat, first guess at the structure, which DFT may not use (4 atoms): 9 s on 4 vCPUs (Intel Xeon).", "The learned potential PET-OMat, screening and relaxations of candidate slabs, 3 runs (at most 128 atoms): from 26 s (1 face) to 2.3 min (12 faces) on 16 vCPUs (AMD EPYC), summing to 3.2 min.", "r²SCAN+rVV10 single point, 4 runs (cell with vacuum): from 16 s (20 atoms, 20 k-points) to 42 s (40 atoms, 12 k-points) on 16 vCPUs, summing to 2.2 min.", "r²SCAN+rVV10 single point, 13 runs: from 10 s (4 atoms, 120 k-points) to 67 s (28 atoms, 12 k-points, cell with vacuum) on 4 vCPUs, summing to 6.6 min.", "r²SCAN+rVV10 relaxation in a fixed cell, 2 runs (cell with vacuum, 4 steps): 56 s (12 atoms, 12 k-points) and 74 s (16 atoms, 9 k-points) on 4 vCPUs.", "r²SCAN+rVV10 relaxation in a fixed cell, 5 runs (cell with vacuum): from 17 s (24 atoms, 9 k-points, 5 steps) to 94 s (40 atoms, 8 k-points, 7 steps) on 16 vCPUs (AMD EPYC), summing to 3.7 min.", "r²SCAN+rVV10 relaxation in a fixed cell (28 atoms, 6 k-points, cell with vacuum, 4 steps): 4 s on one H100 GPU.", "r²SCAN+rVV10 single point with band energies, 4 runs (cell with vacuum): from 21 s (20 atoms, 20 k-points, bands at 22 k-points) to 91 s (40 atoms, 10 k-points, bands at 18 k-points) on 16 vCPUs (AMD EPYC), summing to 3.6 min.", "r²SCAN+rVV10 single point with band energies (4 atoms, 64 k-points, bands at 1 k-point): 5 s on 4 vCPUs (AMD EPYC).", "HSE06 single point with band energies (4 atoms, 64 k-points, bands at 1 k-point): 10 s on 16 vCPUs (AMD EPYC).", "HSE06 single point, 4 runs (cell with vacuum): from 1.8 min (12 atoms, 6 k-points) to 19 min (28 atoms, 4 k-points) on 16 vCPUs (AMD EPYC), summing to 28 min.", "Together these used 12 vCPU-hours and 4 s of an H100.", "These runs were for 4 cuts of its faces together."]}}